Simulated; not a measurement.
{"formula": "La6IrTe5", "space_group": "C2/m", "property": "relaxed structure and formation energy", "method": {"name": "r²SCAN+rVV10", "program": "dft", "known_error": "On compounds with a large volume per atom in our tests, it missed measured formation enthalpies by 0.06 eV per atom and volumes by 1.7% on average. Its competing phases and elements may have used any of our builds. Put on one zero, their energies agreed within 0.13 meV per atom in nine of ten, but about one magnetic run in fifty ended in another state."}, "notes": ["A learned potential took the relaxation's first steps, and DFT finished it. No distortion of lower symmetry was looked for, except any that an order of spins or orbitals brings, so the crystal may be unstable against one.", "The values with spin–orbit coupling rest on a further run, with no atom moved and the spins started along c. All the others leave it out.", "The hull is built from a list of measured and predicted phases of these elements, in the same method. Most of those were relaxed by a learned potential and then loosely by DFT, which in a few left the potential's cell as it was.", "In our tests the cohesive energies of 22 transition metals missed by 0.4 eV per atom on average, and a compound carries its elements' errors in proportion.", "The states at the Fermi level are averaged over about 0.1 eV.", "A label such as La1 counts that element's sites, in the structure's order.", "The formation energy is relative to double hcp La, fcc Ir and trigonal Te.", "Our list of phases has no other structure of this formula, so none was compared."], "caution": "Some of these results are doubtful; see the notes after them.", "structure": {"cell": {"a": 7.913, "b": 13.603, "c": 7.85, "beta": 109.42}, "sites": [["La", "4i", 0.2224, 0, 0.7644], ["La", "8j", 0.2257, 0.1509, 0.227], ["Ir", "2a", 0, 0, 0], ["Te", "2d", 0, 0.5, 0.5], ["Te", "4g", 0, 0.3355, 0], ["Te", "4h", 0, 0.1795, 0.5]], "relaxed_in": "r²SCAN+rVV10", "before_relaxation": {"source": "a guess, made by putting other elements into another crystal's structure, and relaxing or resizing it with learned potentials", "space_group": "C2/m", "cell": {"a": 7.925, "b": 13.666, "c": 7.855, "beta": 109.6}, "sites": [["La", "4i", 0.2198, 0, 0.7654], ["La", "8j", 0.2234, 0.1494, 0.2251], ["Ir", "2a", 0, 0, 0], ["Te", "2d", 0, 0.5, 0.5], ["Te", "4g", 0, 0.3359, 0], ["Te", "4h", 0, 0.1804, 0.5]]}}, "values": {"formation_energy_eV_per_atom": -1.688, "energy_above_hull_meV_per_atom": 0, "cohesive_energy_eV_per_atom": 5.48, "band_gap_eV": 0.0, "states_at_fermi_level_per_eV_per_atom": 0.58, "unenhanced_sommerfeld_coefficient_mJ_per_K2_per_mol_of_atoms": 1.37, "density_g_per_cm3": 6.93, "volume_Å3_per_atom": 33.21, "magnetic_order": "ferromagnetic", "kind_of_order_is_decided_in_this_method": false, "net_moment_μB_per_formula_unit": 1.27, "formation_energy_with_spin_orbit_eV_per_atom": -1.682, "band_gap_with_spin_orbit_eV": 0.0, "states_at_fermi_level_with_spin_orbit_per_eV_per_atom": 0.59, "dimensions_of_bonding": 3, "is_polar": false, "nearest_neighbours_Å": {"La–Ir": 2.91, "La–Te": 3.23}, "neighbours": {"La1": "1 Ir at 2.95 Å and 5 Te (2 at 3.25, 2 at 3.31 and 1 at 3.49 Å)", "La2": "1 Ir at 2.91 Å and 5 Te at 3.23 to 3.40 Å", "Ir": "6 La (4 at 2.91 and 2 at 2.95 Å) [octahedron]", "Te1": "6 La (4 at 3.23 and 2 at 3.49 Å)", "Te2": "6 La (2 at 3.24 and 4 at 3.25 Å)", "Te3": "6 La (2 at 3.24, 2 at 3.31 and 2 at 3.40 Å)"}, "lowest_mixture_of_other_formulas": [{"formula": "La4IrTe3", "space_group": "P2/c", "share_of_atoms": 0.667, "formation_energy_eV_per_atom": -1.588, "structure_is_by_analogy": true}, {"formula": "LaTe", "space_group": "Fm-3m", "share_of_atoms": 0.333, "formation_energy_eV_per_atom": -1.842, "structure_is_from": "the Materials Project"}], "energy_above_that_mixture_meV_per_atom": -16}, "notes_on_the_results": {"notes": ["Through its 5 Te, each La shares edges with 8 La, and corners with 9 La (La–Te–La 78 to 180°). That count leaves out Ir.", "The relaxed crystal is itself among the listed phases, one built by analogy with a form of Sm₆IrTe₅.", "The magnetic order is undecided, since the lowest states are too close to rank with confidence. DFT often gives a metal weak moments that the real one lacks, so this one's may not be real."]}, "run_times": {"relaxation_and_ground_state": ["The learned potential PET-MAD, first guess at the structure, which DFT may not use (12 atoms): 10 s on 4 vCPUs (AMD EPYC).", "r²SCAN+rVV10 single point (12 atoms, 3×3×3 k-mesh, spin-polarised): 22 s on 4 vCPUs (AMD EPYC).", "r²SCAN+rVV10 single point, 11 runs: from 10 s (12 atoms, 100 k-points, light settings) to 51 s (12 atoms, 294 k-points, spin-polarised) on 16 vCPUs (AMD EPYC), summing to 4.7 min.", "r²SCAN+rVV10 relaxation, 2 runs (12 atoms, 96 k-points): 24 s (6 steps) and 43 s (spin-polarised, 5 steps) on 16 vCPUs (AMD EPYC).", "r²SCAN+rVV10 single point with band energies (12 atoms, 294 k-points, bands at 185 k-points, spin-polarised): 96 s on 16 vCPUs (AMD EPYC).", "r²SCAN+rVV10 single point with density of states (12 atoms, 60 k-points, 480-point k-mesh for the density of states, spin-polarised): 43 s on 16 vCPUs (AMD EPYC).", "r²SCAN+rVV10+SOC single point with density of states (12 atoms, 60 k-points, 480-point k-mesh for the density of states): 2.1 min on 16 vCPUs (AMD EPYC).", "Together these used 2.8 vCPU-hours."]}}